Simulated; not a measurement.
{"kind": "a ferroelectric domain wall's energy and its barrier to moving", "material": "HfO₂", "phase": "the polar orthorhombic phase (Pca2₁), with its long axis a, its polar and spacer layers of oxygen stacked along b, and its polar axis c. Its non-polar parent is taken as the cubic fluorite", "condition": "a bulk crystal strained across its polar axis, by −1% in both directions, with c relaxed, as in a film", "wall": "180° wall on (010), with the tetragonal pattern kept and the polar layers shifted by half a cell", "domains": "B is A under the operation (a,−b,−c) about a cation's site of the cubic fluorite. The tetragonal pattern is the oxygen columns' alternating shift along a.", "route": "As the wall moves, each oxygen stays within its own tetrahedron of cations.", "method": "Plane-wave PAW DFT at 0 K, with no applied field and no zero-point energy, in our DFT code, whose builds are named with the runs below. The main method is r²SCAN+rVV10, on whose forces the structures were relaxed. The periodic cell has 132 sites and two walls, and is 55 Å long. Its first two vectors are the single domain's, and its third was free, under that domain's own stress, so that the energies are enthalpies. The two domains were joined at a plane and relaxed, from 1 start. The learned potential PET-MAD then relaxed 15 shaken or shifted copies of one wall, and found no other low form that passed our tests. The step is a climbing elastic band of 7 images, on which one wall moves by 4.97 Å to its next like place, everywhere at once. PET-MAD relaxed 6 starting paths, and DFT 2 of them, with steps that the potential proposed. For those starts and steps, a rough term for long-range electric fields was added to the potential. All that was done again in r²SCAN and PBEsol, each from its own relaxed crystal. The values in LDA and HSE06 are single points on the main method's structures, stretched to each one's own lattice, which tend to agree better than separate relaxations would. Our DFT code's energies are on a 4×4×1 k-mesh through Γ, where the relaxations had it shifted, at a cutoff of 540 eV (510 in HSE06). Its search for lower electronic states was on for each of those points, which were closed shells, without spin. A real wall moves far more easily, by small nuclei and with the help of heat.", "numerical_checks": "In a few early wurtzites and PbTiO₃, VASP's wall energies and barriers on the same structures lay within 3% of these. In 19 walls a search three times as wide changed no energy by over 0.1%, and lowered no barrier by over 3.4 mJ/m² (7%). In short cells of 17 wurtzites and PbTiO₃ the RPA's wall energies lay 3 to 14% over r²SCAN's, and its barriers within 9%. In AgI, CuI and CuBr its energies were 25 to 290% higher, and its barriers up to 41%. In nine fluorites its energies lay within 3%, but for the Pbca wall's, which were about 10 mJ/m² (35 to 71%) lower, and its barriers were up to 54% higher. In longer cells GaN's values moved by under 1%, and the energy and barrier of PbTiO₃'s 90° wall by 1.5 and 11%.", "series": ["The 180° wall on (010), with the tetragonal pattern kept and the polar layers shifted by half a cell, moving so that each oxygen stays within its own tetrahedron of cations, in bulk HfO₂ that is strained across its polar axis, changing the biaxial strain"], "lab_check": "No measured wall energy, barrier or binding energy was found for HfO₂ or ZrO₂, so these values are unchecked. Of the first twelve 180° walls calculated in Hf₀.₅Zr₀.₅O₂, the main method's lowest is the one that is locally Pbca, which is the one that has been imaged (PMC8814215). That is a weak test, since earlier calculations agree. A preprint's line scans find more La at two of HfO₂'s walls than in the domains (arXiv:2603.15041), and our mark, set beforehand, was that La paired with a vacancy binds by over 0.05 eV at more than half of the walls. It does so at four of the six that were calculated, one of them by only 0.07 eV, and the other two give no binding, since the vacancy hops. That too is weak, as it tests only a sign, and our rule for telling a hop was settled after those runs.", "wall_energy_mJ_per_m2": {"r²SCAN+rVV10": 431.4, "r²SCAN": 409.1, "PBEsol": 396.2, "LDA": 417.7, "HSE06": 382.9}, "barrier_to_one_step_mJ_per_m2": {"r²SCAN+rVV10": 129.9, "r²SCAN": 97.5, "PBEsol": 126.3, "LDA": 170.9, "HSE06": 92.5}, "agreement": "The methods agree on the sign of the wall's energy, and span 11% of the largest value. The methods agree on the sign of the barrier, and span 46% of the largest value.", "frame": "The wall lies in the xy plane, with the domain A above it and B below, and a step moves it upwards, so that B grows. From the non-polar parent, A's cations are shifted against its anions towards +x, and B's towards −x, and at a 90° wall both towards +z as well. A row is a line of atoms along x.", "in_r²SCAN+rVV10": {"single_domain": {"lattice_Å": {"a": 5.179, "b": 4.967, "c": 5.076}, "tensile_stress_GPa": {"a": -5.3, "b": -5.1, "c": 0.0}, "change_of_polarisation_as_the_wall_passes_by_Berry_phases_µC_per_cm2": 114.3}, "expansion_across_the_wall_pm": 9, "offset_of_A's_cation_lattice_from_B's_along_x_and_y_pm": [-6, 0], "rows_across_the_wall": {"columns": "element, height above the wall (Å), shift along x (Å) from the middle of its four cations in the cubic parent", "rows": ["O -8.7 0.575", "O -8.7 0.580", "O -6.2 0.007", "O -6.2 0.006", "O -3.7 0.472", "O -3.7 0.530", "O -1.2 0.057", "O -1.2 -0.047", "O 1.2 -0.056", "O 1.2 0.047", "O 3.7 -0.471", "O 3.7 -0.529", "O 6.2 -0.007", "O 6.2 -0.006", "O 8.7 -0.576", "O 8.7 -0.581"]}, "bonds_and_charges": {"about": "An ion's neighbours are the counter-ions within 1.27 times the mean of its three shortest bonds.", "in_a_domain": {"Hf": {"ions_by_number_of_neighbours": {"7": 4}, "shortest_mean_longest_bond_Å": [2.019, 2.134, 2.212], "least_and_most_Bader_charge": [2.73, 2.73]}, "O": {"least_and_most_Bader_charge": [-1.37, -1.36]}}, "within_2.9_Å_of_the_wall": {"Hf": {"ions_by_number_of_neighbours": {"7": 4, "8": 2}, "shortest_mean_longest_bond_Å": [2.016, 2.168, 2.365], "least_and_most_Bader_charge": [2.74, 2.74]}, "O": {"least_and_most_Bader_charge": [-1.38, -1.36]}}, "the_same_at_the_top_of_the_step": {"Hf": {"ions_by_number_of_neighbours": {"6": 2, "7": 4}, "shortest_mean_longest_bond_Å": [1.993, 2.124, 2.27], "least_and_most_Bader_charge": [2.73, 2.74]}, "O": {"least_and_most_Bader_charge": [-1.38, -1.34]}}}, "step": {"wall's_area_in_the_cell_Å2": 26.3, "images'_energies_meV": [0, 40, 136, 196, 213, 199, 140, 44, 0], "share_of_the_step's_dipole_by_formal_charges": [0.0, 0.11, 0.25, 0.38, 0.5, 0.61, 0.74, 0.88, 1.0], "furthest_move": "O, by 0.81 Å", "order": "The cell's 4 moving rows go together.", "field_that_would_tilt_every_image_below_the_start_to_first_order_MV_per_cm": 5.8}}, "in_r²SCAN": {"lattice_Å": {"a": 5.194, "b": 4.98, "c": 5.09}, "tensile_stress_GPa": {"a": -5.0, "b": -5.0, "c": 0.0}, "change_of_polarisation_as_the_wall_passes_by_Berry_phases_µC_per_cm2": 110.9}, "in_PBEsol": {"lattice_Å": {"a": 5.176, "b": 4.967, "c": 5.075}, "tensile_stress_GPa": {"a": -5.0, "b": -4.8, "c": 0.0}, "change_of_polarisation_as_the_wall_passes_by_Berry_phases_µC_per_cm2": 114.8}, "band_edges": {"about": "On the k-mesh, with the potentials lined up in the middles of the domains.", "r²SCAN+rVV10": {"gap_of_a_single_domain_eV": 4.994, "gap_of_the_cell_with_walls_eV": 4.921, "shifts_of_its_valence_and_conduction_edges_eV": [0.07, 0.0]}, "HSE06": {"gap_of_a_single_domain_eV": 6.13, "gap_of_the_cell_with_walls_eV": 6.053, "shifts_of_its_valence_and_conduction_edges_eV": [0.08, 0.0]}}, "structure_in_r²SCAN+rVV10": {"about": "The atoms within 5.5 Å of the plane where the domains were joined, in Å.", "cell": [[5.076, 0.0, 0.0], [0.0, 5.179, 0.0], [0.0, 0.001, 54.813]], "atoms": ["Hf 0.028 0.157 -5.083", "Hf 2.566 2.431 -5.083", "O 1.799 0.729 -4.058", "O 4.337 1.859 -4.058", "O 1.857 3.303 -3.429", "O 4.395 4.464 -3.429", "Hf 0.088 2.716 -2.431", "Hf 2.627 -0.128 -2.431", "O 1.373 1.460 -1.307", "O 3.911 1.128 -1.307", "O 1.269 4.114 -1.185", "O 3.807 3.652 -1.185", "Hf 0.007 0.050 0.008", "Hf 2.544 2.539 0.008", "O 1.178 1.129 1.322", "O 3.716 1.461 1.322", "O 1.281 3.653 1.200", "O 3.819 4.115 1.200", "Hf -0.077 2.717 2.447", "Hf 2.462 -0.127 2.447", "O 0.751 1.860 4.073", "O 3.289 0.730 4.073", "O 0.693 4.465 3.445", "O 3.231 3.303 3.445", "Hf -0.017 0.158 5.099", "Hf 2.521 2.432 5.098"]}, "run_times": ["r²SCAN+rVV10 relaxation of the unit cell in our DFT code, with starts or steps proposed by the learned potential PET-MAD, and its Berry phases, 2 runs (12 atoms): 73 to 95 s each on 8 vCPUs (AMD EPYC).", "r²SCAN+rVV10 relaxations and elastic bands of a clean wall in our DFT code, with starts or steps proposed by the learned potential PET-MAD and a rough term for long-range fields (132 atoms): 6,848 s on 16 vCPUs (AMD EPYC).", "r²SCAN+rVV10 single points in our DFT code, with a search for lower electronic states (132 atoms): 1,298 s on 16 vCPUs (AMD EPYC).", "LDA relaxation of the unit cell in our DFT code, with starts or steps proposed by the learned potential PET-MAD, and its Berry phases, 2 runs (12 atoms): 55 to 97 s each on 8 vCPUs (AMD EPYC).", "LDA single points in our DFT code, with a search for lower electronic states (132 atoms): 289 s on 16 vCPUs (AMD EPYC).", "HSE06 relaxation of the unit cell in our DFT code, with starts or steps proposed by the learned potential PET-MAD, 2 runs (12 atoms): 63 to 91 s each on 8 vCPUs (AMD EPYC).", "HSE06 single points in our DFT code, with a search for lower electronic states (132 atoms): 163 s on one H200.", "r²SCAN relaxation of the unit cell in our DFT code, with starts or steps proposed by the learned potential PET-MAD, and its Berry phases, 2 runs (12 atoms): 61 to 95 s each on 8 vCPUs (AMD EPYC).", "r²SCAN relaxations and elastic bands of a clean wall in our DFT code, with starts or steps proposed by the learned potential PET-MAD and a rough term for long-range fields (132 atoms): 8,763 s on 16 vCPUs (AMD EPYC).", "r²SCAN single points in our DFT code, with a search for lower electronic states (132 atoms): 1,175 s on 16 vCPUs (Intel Xeon).", "PBEsol relaxation of the unit cell in our DFT code, with starts or steps proposed by the learned potential PET-MAD, and its Berry phases, 2 runs (12 atoms): 63 to 70 s each on 8 vCPUs (AMD EPYC).", "PBEsol relaxations and elastic bands of a clean wall in our DFT code, with starts or steps proposed by the learned potential PET-MAD and a rough term for long-range fields (132 atoms): 7,553 s on 16 vCPUs (AMD EPYC).", "PBEsol single points in our DFT code, with a search for lower electronic states (132 atoms): 384 s on 16 vCPUs (AMD EPYC)."]}